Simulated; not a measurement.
{"formula": "Cu2ZnGeS4", "space_group": "Pmn2_1", "property": "piezoelectric response", "method": {"name": "r²SCAN, from the Berry phases and stresses of strained cells, the Born charges and the vibrations at Γ, at 0 K", "program": "dft", "known_error": "In our tests of r²SCAN on three crystals like wurtzite, d₃₃ was 2 to 20% from the measured one, and a soft crystal's coefficients, or those whose electrons' and atoms' parts largely cancel, can be much further off."}, "notes": ["The coefficients are the independent ones of one domain, in Voigt's notation, with x along a and y in the plane of a and b. e is for a held strain, and d for a free crystal.", "The remaining notes are on the crystal's structure and ground state.", "A real form can lie above another if it is made at high pressure or temperature. DFT can also misrank two forms, as r²SCAN puts rutile above anatase, and hcp Co above bcc.", "r²SCAN puts Cu's and Ag's filled d levels too high, so such a compound's gap is typically 0.6 to 1.1 eV too narrow, and can close."], "caution": "Some of these results are doubtful; see the notes after them.", "values": {"largest_longitudinal_e_C_per_m2": 0.15, "largest_longitudinal_d_pC_per_N": 1.4, "largest_shear_d_pC_per_N": 2.2, "size_of_hydrostatic_d_pC_per_N": 0.3, "largest_longitudinal_g_mV_m_per_N": 15.2, "largest_thickness_coupling_k2_percent": 0.2, "largest_shear_thickness_coupling_k2_percent": 0.3, "largest_clamped_film_e31f_C_per_m2": 0.17, "largest_harvesting_figure_GPa": 0.3, "e_C_per_m2": {"e15": -0.04, "e24": -0.03, "e31": -0.08, "e32": -0.12, "e33": 0.15}, "d_pC_per_N": {"d15": -1.4, "d24": -1.1, "d31": -0.5, "d32": -1.2, "d33": 1.4}, "elastic_constants_GPa": {"C11": 133, "C12": 61.5, "C13": 46.3, "C22": 132, "C23": 47.3, "C33": 168, "C44": 31.6, "C55": 31.1, "C66": 34.9}}, "structure": {"cell": {"a": 7.414, "b": 6.48, "c": 6.171}, "sites": [["Cu", "4b", 0.2493, 0.1699, 0], ["Zn", "2a", 0, 0.3437, 0.4921], ["Ge", "2a", 0, 0.6671, 0.9923], ["S", "2a", 0, 0.3409, 0.872], ["S", "2a", 0, 0.6781, 0.3569], ["S", "4b", 0.244, 0.8378, 0.8684]], "relaxed_in": "r²SCAN", "starting_structure": "a calculated one from the Materials Project"}, "ground_state": {"method": "r²SCAN", "program": "dft", "energy_above_hull_meV_per_atom": 6, "magnetic_order": "none"}, "notes_on_the_results": {"notes": ["The longitudinal e is largest in size along c, at +0.15 C/m². Of that, −0.59 comes from the electrons with the atoms held, and +0.74 from the atoms' shifts.", "A plate's most nearly longitudinal thickness vibration has a coupling k² of up to 0.2%, with the plate's normal along c. Along it, the static permittivity with the cell held is 10.2, and the stiffness against stretching is 168 GPa. A shear thickness vibration's k² is up to 0.3%, with the normal along (x, y, z) = (0.00, 0.57, 0.82).", "In a film that its substrate holds in the plane, the transverse coefficient e₃₁,f, which is the charge on its faces for a stretch in the plane, is up to 0.17 C/m² in size, with the film's normal along c. The harvesting figure e₃₁,f²/ε is up to 0.3 GPa, with the normal along c, where the film's relative permittivity is 10.3.", "In size, the largest longitudinal d is 1.4 pC/N, along c. The largest voltage coefficient g of a plate with electrodes on its faces, which is d over the free crystal's permittivity, both along its normal, is 15.2 mV m/N, along c. The largest shear coefficient of any cut is 2.2 pC/N in size, with the field along (x, y, z) = (0.00, 0.53, 0.85), and the shear in a plane that contains the field. The hydrostatic coefficient, which is the polarisation that an equal pressure on all sides gives, is 0.3 pC/N in size. For a field along the polar axis, in whichever sense gives the larger result, the least of the three principal strain coefficients is −1.2 pC/N.", "The electrons' and the atoms' parts largely cancel, so e and the figures that follow from it are rough.", "The remaining notes are on the crystal's structure and ground state.", "The crystal lies 6 meV per atom above another structure of this formula, one from our own calculations in space group I-4."]}, "run_times": {"this_property": ["r²SCAN DFPT Γ-point phonons, permittivity and Born charges with their ground state (16 atoms, 96 k-points, 1,440-point k-mesh for the field's response in a reduced basis): 15 min on 16 vCPUs (AMD EPYC).", "r²SCAN single point with Berry-phase polarisation, 7 runs (16 atoms, 336 k-points): 49 s to 3.4 min each on 16 vCPUs (AMD EPYC), summing to 14 min.", "Together these used 7.7 vCPU-hours."]}}